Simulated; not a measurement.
{"guest": "Ta", "face": "Ir(100)", "about": "Ta in place of Ir, from the face inwards. That bears on whether it gathers at the face of a growing film of Ir, or is buried in it. The real clean face rebuilds into a denser layer, for which this cell has no room.", "method": "Plane-wave PAW DFT in VASP 6.6.1, with its usual datasets at 450 eV. rev-vdW-DF2 made the structures, from the proposals of the learned potential PET-MAD. RPBE, BEEF-vdW and r²SCAN+rVV10 are single points on those, with all lengths scaled to each one's own lattice. The face is an ideal one, in a small cell with no other defect, and energies are electronic unless they say otherwise. The slab is Ir48, 9.6 Å thick with its lowest 16 atoms held, in a cell of 0.60 nm² by 23.2 Å. Its k-mesh is 3×3 for structures and 5×5 for energies, which are extrapolated from a Gaussian smearing of 0.2 eV, and have a dipole correction. The slab's runs have no spin, and each state was tested for a magnet from one start in rev-vdW-DF2. Against rev-vdW-DF2's, lengths are +0.7% in RPBE, +0.6% in BEEF-vdW, -0.4% in r²SCAN+rVV10. The guest is counted from solid Ta, and the atom that it replaces from solid Ir.", "search": "One Ir atom was replaced in each of 3 of its planes. At each site, PET-MAD relaxed 32 starts up to 1.5 Å off the site, and DFT the lowest one or two that stayed within 2.4 Å of it and left the other atoms on theirs. Any structure in which whole planes of the film had slid was set aside, even if lower, since these values are for the unfaulted film. The guest may be lower between the atoms, on top of the face, or where a neighbour has filled the site, none of which is sought here, and nor is any barrier.", "known_errors": ["Our check against measurements, mostly quoted ones, had only lone atoms in pure metals, with no halogen and only two on a lattice site. It added the interstitials' zero-point energies. For the deepest H's energy against the enthalpy of solution in the bulk, in 14 cases (H), rev-vdW-DF2 was off by a mean 0.11 eV (24% of their mean size), and by 21% in the changes between them, which met our mark. The first figure is 42% in RPBE, 52% in BEEF-vdW and 23% in r²SCAN+rVV10. For the face's state against the deepest, beside the enthalpy of segregation, in 15 cases (C, S, Si and H), rev-vdW-DF2 was off by a mean 0.29 eV (23% of their mean size), and by 56% in the changes between them, which missed our mark. The first figure is 25% in RPBE, 25% in BEEF-vdW and 30% in r²SCAN+rVV10. Those on a lattice site were off by 0.70 eV (50%) and 0.75 eV (79%), against measurements that we had marked beforehand as weak.", "In random samples, the differences between a case's states and tops moved by a mean 0.01 eV (1% of their mean size) and at most 0.10 eV, in 174 cases, with two more k-points each way in rev-vdW-DF2. Lone atoms' formation energies then moved by a mean 0.01 eV (1% of their mean size) and at most 0.14 eV, in 171 cases. The Bader charges' grid wasn't tested.", "Our DFT code, a second code with its own datasets, differed on the energies between states and tops by a mean 0.02 eV (1% of their mean size) and at most 0.14 eV, in 122 cases, and in r²SCAN+rVV10 by a mean 0.02 eV (1% of their mean size) and at most 0.15 eV, in 122 cases. It didn't repeat the formation energies.", "On lattice sites, a larger slab moved those differences in rev-vdW-DF2 by a mean 0.11 eV (13% of their mean size) and at most 0.53 eV, in 18 cases, and the formation energies by a mean 0.09 eV (5% of their mean size) and at most 0.59 eV, in 20 cases.", "Between the atoms, a larger slab moved those differences in rev-vdW-DF2 by a mean 0.08 eV (4% of their mean size) and at most 0.37 eV, in 9 cases, and the formation energies by a mean 0.05 eV (4% of their mean size) and at most 0.20 eV, in 9 cases.", "With three times the starts, on the same potential, 1 of 119 states and 1 of 15 tops were new or over 0.05 eV lower."], "sites": [{"site_under_the_outermost_atoms_Å": 0.0, "the_guest_lies": "in the site", "formation_energy_eV": {"rev-vdW-DF2": -1.62, "RPBE": -1.51, "BEEF-vdW": -1.46, "r²SCAN+rVV10": -1.75, "range": "0.29 eV, 18% of their mean size", "signs": "agree"}, "energy_over_that_at_3.8_Å_eV": {"rev-vdW-DF2": 0.3, "RPBE": 0.38, "BEEF-vdW": 0.45, "r²SCAN+rVV10": 0.29, "range": "0.16 eV, 45% of their mean size", "signs": "agree"}, "in_rev-vdW-DF2": {"move_off_the_site_Å": 0.12, "height_over_the_clean_face's_outermost_atoms_Å": 0.12, "nearest_neighbours_Å": {"Ir": [2.7, 2.7, 2.7, 2.7, 2.76, 2.76, 2.76, 2.76]}, "bader_charge_e": 1.38, "largest_move_of_a_film_atom_Å": 0.05, "it_and_its_neighbours_Å": "Ta 0.00 0.00 0.12; Ir 0.00 -1.91 -1.78; Ir -1.91 0.00 -1.78; Ir 0.00 1.91 -1.78; Ir 1.91 0.00 -1.78; Ir -1.95 1.95 0.01; Ir -1.95 -1.95 0.01; Ir 1.95 1.95 0.01; Ir 1.95 -1.95 0.01"}}, {"site_under_the_outermost_atoms_Å": 1.8, "the_guest_lies": "in the site", "formation_energy_eV": {"rev-vdW-DF2": -2.43, "RPBE": -2.41, "BEEF-vdW": -2.43, "r²SCAN+rVV10": -2.61, "range": "0.20 eV, 8% of their mean size", "signs": "agree"}, "energy_over_that_at_3.8_Å_eV": {"rev-vdW-DF2": -0.51, "RPBE": -0.52, "BEEF-vdW": -0.53, "r²SCAN+rVV10": -0.56, "range": "0.05 eV, 9% of their mean size", "signs": "agree"}, "in_rev-vdW-DF2": {"move_off_the_site_Å": 0.08, "height_over_the_clean_face's_outermost_atoms_Å": -1.75, "nearest_neighbours_Å": {"Ir": [2.63, 2.63, 2.63, 2.63, 2.74, 2.74, 2.74, 2.74, 2.79, 2.79, 2.79, 2.79]}, "bader_charge_e": 1.59, "largest_move_of_a_film_atom_Å": 0.04, "it_and_its_neighbours_Å": "Ta 0.00 0.00 -1.75; Ir 0.00 1.94 0.04; Ir 1.94 0.00 0.04; Ir -1.94 0.00 0.04; Ir 0.00 -1.94 0.04; Ir -1.94 1.94 -1.82; Ir -1.94 -1.94 -1.82; Ir 1.94 -1.94 -1.82; Ir 1.94 1.94 -1.82; Ir -1.93 0.00 -3.76; Ir 1.93 0.00 -3.76; Ir 0.00 -1.93 -3.76; Ir 0.00 1.93 -3.76"}}, {"site_under_the_outermost_atoms_Å": 3.8, "the_guest_lies": "in the site", "formation_energy_eV": {"rev-vdW-DF2": -1.91, "RPBE": -1.89, "BEEF-vdW": -1.91, "r²SCAN+rVV10": -2.05, "range": "0.16 eV, 8% of their mean size", "signs": "agree"}, "in_rev-vdW-DF2": {"move_off_the_site_Å": 0.0, "height_over_the_clean_face's_outermost_atoms_Å": -3.77, "nearest_neighbours_Å": {"Ir": [2.72, 2.72, 2.72, 2.72, 2.74, 2.74, 2.74, 2.74, 2.75, 2.75, 2.75, 2.75]}, "bader_charge_e": 1.53, "largest_move_of_a_film_atom_Å": 0.06, "it_and_its_neighbours_Å": "Ta 0.00 0.00 -3.77; Ir 0.00 -1.93 -5.68; Ir 1.93 0.00 -5.68; Ir -1.93 0.00 -5.68; Ir 0.00 1.93 -5.68; Ir 1.94 -1.94 -3.75; Ir 1.94 1.94 -3.75; Ir -1.94 1.94 -3.75; Ir -1.94 -1.94 -3.75; Ir 1.91 0.00 -1.80; Ir 0.00 -1.91 -1.80; Ir -1.91 0.00 -1.80; Ir 0.00 1.91 -1.79"}}], "run_times": ["rev-vdW-DF2 single points on a crystal at several volumes in VASP, 2 runs (1 atoms): 359 to 398 s each on 16 vCPUs (AMD EPYC).", "RPBE single points on a crystal at several volumes in VASP, 2 runs (1 atoms): 25 to 35 s each on 16 vCPUs (AMD EPYC).", "BEEF-vdW single points on a crystal at several volumes in VASP, 2 runs (1 atoms): 226 to 386 s each on 16 vCPUs (AMD EPYC, Intel Xeon).", "r²SCAN+rVV10 single points on a crystal at several volumes in VASP, 2 runs (1 atoms): 80 to 97 s each on 16 vCPUs (AMD EPYC).", "a search with the learned potential PET-MAD, 4 runs (48 atoms): 38 to 41 s each on 16 vCPUs (AMD EPYC).", "rev-vdW-DF2 relaxation of a slab in VASP, with the learned potential PET-MAD choosing the steps, 5 runs (48 atoms): 360 to 837 s each on 16 vCPUs (AMD EPYC).", "rev-vdW-DF2 single point on a slab in VASP, with Bader's charges by critic2, 4 runs (48 atoms): 439 to 616 s each on 16 vCPUs (AMD EPYC).", "RPBE, BEEF-vdW and r²SCAN+rVV10 single points on a slab in VASP, 4 runs (48 atoms): 1,682 to 2,930 s each on 16 vCPUs (AMD EPYC, Intel Xeon).", "rev-vdW-DF2 test for spin in VASP, 4 runs (48 atoms): 807 to 1,120 s each on 16 vCPUs (AMD EPYC, Intel Xeon)."]}